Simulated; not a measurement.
{"formula": "TlCr2HfO8", "space_group": "P2/c", "property": "Bader charges", "method": {"name": "r²SCAN+U (U = 1 eV on Cr), with Bader's analysis of the density", "program": "our DFT code", "known_error": "In our tests on over 100 crystals, our DFT code's and VASP's mean charges of an element differed by 0.01 e in the median, and by about 0.3 e at most, in perchlorates, where our DFT code's match a calculation with all the electrons."}, "notes": ["Sites are numbered by element in the order of the structure's list, and are given only where an element's atoms differ by 0.05 e or more.", "A Bader charge is not an oxidation state: in a salt it's usually smaller, and in an alloy it also counts how the atoms share the space.", "Our own script averages the atoms' charges, and gives any maximum of the density on a bond between two like atoms of a non-metal or metalloid to those atoms.", "Electrons between the atoms, as in an electride, count as an atom's unless the density has a maximum there.", "The values leave out spin–orbit coupling.", "The remaining notes are on the crystal's structure and ground state.", "r²SCAN+U can choose the wrong magnetic order, or give one to a crystal that really has none."], "caution": "The crystal's structure or ground state is in some doubt; see the notes after the results.", "structure": {"cell": {"a": 7.87, "b": 5.654, "c": 9.234, "beta": 92.95}, "sites": [["Tl", "2e", 0, 0.2304, 0.25], ["Cr", "4g", 0.2791, 0.2547, 0.8895], ["Hf", "2f", 0.5, 0.2456, 0.25], ["O", "4g", 0.0849, 0.2424, 0.9316], ["O", "4g", 0.3176, 0.4985, 0.7913], ["O", "4g", 0.3216, 0.006, 0.7941], ["O", "4g", 0.4113, 0.2521, 0.0377]], "relaxed_in": "r²SCAN+U (U = 1 eV on Cr)", "starting_structure": "a calculated one from the Alexandria database"}, "values": {"mean_charges_e": {"Tl": 0.9, "Cr": 2.18, "Hf": 2.76, "O": -1.0}, "charges_of_unlike_sites_e": {"O1": -0.82, "O2": -1.07, "O3": -1.08, "O4": -1.04}, "mean_basin_volumes_Å3": {"Tl": 30.1, "Cr": 7.6, "Hf": 10.1, "O": 17.4}}, "ground_state": {"method": "r²SCAN+U", "program": "our DFT code", "energy_above_hull_meV_per_atom": 77, "magnetic_order": "ferromagnetic", "kind_of_order_is_decided_in_this_method": false}, "notes_on_the_results": {"notes": ["The basins leave out 5% of the cell, where the density is under 0.001 electrons per bohr³.", "The remaining notes are on the crystal's structure and ground state.", "The crystal's relaxation began in space group C2/m with 12 atoms in the primitive cell, and didn't keep that symmetry.", "The magnetic order is undecided, since an order that lay near or below parallel spins in rougher runs has no final run on this structure.", "The crystal comes out as a metal with its U, which suits insulators: a U favours moments, and an order of charges or orbitals that would open a gap can be missed."]}, "run_times": {"this_property": ["Our DFT code, r²SCAN+U single point with Bader charges (48 atoms, 120 k-points, spin-polarised): 8.8 min on 16 vCPUs (Intel Xeon)."]}}